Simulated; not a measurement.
{"formula": "CsNaPtBr6", "space_group": "P312", "property": "refractive index and optical absorption", "method": {"name": "r²SCAN+rVV10 by independent particles, moved to HSE06's gap, without excitons, local fields, phonons or spin–orbit coupling", "program": "dft", "known_error": "In our tests on 54 crystals with direct gaps over 1.2 eV, it missed the refractive index measured below the gap by 3% on average, while Abbe numbers were about a quarter too high, and absorption near the edge was often only half the measured."}, "notes": ["If p, d or f levels of Pt form a band edge, spin–orbit coupling mixes them, which can brighten a weak or forbidden transition, though not one that parity forbids.", "The onsets share the error of HSE06's gap. In our tests on nine compounds of Pd, Pt or Ir without moments, none an oxide, fluoride or chloride, HSE06 missed the measured gap by 0.3 eV on average, either way.", "Coordinates of k are in the reciprocal axes of the conventional cell.", "The remaining notes are on the crystal's structure and ground state.", "In our tests on compounds of Rh, Ir, Pd, Pt or Au with oxygen or a halogen, the gap in r²SCAN+rVV10 was typically 30 to 50% narrower than HSE06's, which may itself be too wide.", "With spin–orbit coupling a gap in r²SCAN+rVV10 is usually too narrow, so it needn't be nearer the real one than the gap without."], "caution": "Some of these results are doubtful; see the notes after them.", "structure": {"cell": {"a": 7.036, "c": 7.825}, "sites": [["Cs", "1a", 0, 0, 0], ["Na", "1d", "1/3", "2/3", 0.5], ["Pt", "1f", "2/3", "1/3", 0.5], ["Br", "6l", 0.3835, 0.0438, 0.6855]], "relaxed_in": "r²SCAN+rVV10", "starting_structure": "a calculated one from the Alexandria database"}, "values": {"refractive_index_at_long_wavelengths": 1.9, "electronic_permittivity": 3.62, "refractive_index_at_589_nm": 2.02, "refractive_index_at_589_nm_by_polarisation": {"across c": 2.02, "along c": 2.01}, "birefringence_at_long_wavelengths": 0.004, "birefringence_at_589_nm": 0.013, "abbe_number": 8.2, "onset_of_direct_absorption_at_1_per_μm_eV": 3.0, "onset_above_band_gap_eV": 0.07, "onset_of_direct_absorption_at_10_per_μm_eV": 3.15, "direct_absorption_at_589_nm_per_μm": 0, "efficiency_of_an_ideal_solar_cell_0.5_μm_thick_by_direct_absorption_percent": 4.7}, "ground_state": {"method": "r²SCAN+rVV10", "program": "dft", "energy_above_hull_meV_per_atom": 105, "magnetic_order": "none"}, "notes_on_the_results": {"notes": ["Every transition is moved up by 0.88 eV, which makes the least direct gap 2.94 eV, as in HSE06. That is also its band gap, to within 0.02 eV.", "The transition across r²SCAN+rVV10's least direct gap, at a point near k = (0.67, −0.33, 0.08), is weak: its Kane energy 2|p|²/m is 0.01 eV, as a mean over polarisations (0.00 across c and 0.04 along c). The first transition at that point whose mean Kane energy is 1 eV or more lies 2.33 eV higher.", "Up to 10 eV, the mean ε₂, smoothed by 0.1 eV, has peaks of 2.6 at 3.3 eV, 5.5 at 3.9 eV and 12 at 5.5 eV.", "Sunlight (AM1.5G) offers 2.3 mA/cm² above the band gap of 2.93 eV, of which a film 500 nm thick on a mirror, with no reflection at its front, absorbs 1.9. With only the radiative loss of a perfect absorber with that gap, a film's efficiency would be 4.7%.", "Spin–orbit coupling, which is left out, narrows the least direct gap by 0.08 eV, and may move the onsets by as much."]}, "run_times": {"this_property": ["HSE06 single point with band energies (9 atoms, 48 k-points, bands at 6 k-points): 62 s on 16 vCPUs (Intel Xeon).", "r²SCAN+rVV10 single point with independent-particle optics (9 atoms, 4×4×4 k-mesh, 101 bands, k·p interpolation between the k-points): 81 s on 4 vCPUs (Intel Xeon).", "r²SCAN+rVV10 single point with independent-particle optics (9 atoms, 4×4×4 k-mesh, 1 k-point for the optics, 25 empty bands): 53 s on 4 vCPUs (Intel Xeon).", "Together these used 25 vCPU-minutes."]}}